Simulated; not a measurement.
{"step": "CH3C(CH2)OH* → CH3C(CH)OH* + H*", "face": "Ni(111)", "about": "Part of a network of reactions for the thermal atomic layer deposition of Ni on itself. The slab was cut from the crystal at rev-vdW-DF2's lattice (a = 3.497 Å), and is 6.1 Å thick, with its lowest 50% of atoms held. It's a magnet in rev-vdW-DF2, with up to 0.7 μB on an atom, and the learned potentials that proposed its structures take no spin. In rev-vdW-DF2's tests of this slab with Cl, CO and an adatom, a finer k-mesh than the energies' moved an energy of adsorption by up to 0.01 eV (0.8%), a wider cell (where the site was the same) by 0.007 eV (0.4%), and more held layers by 0.01 eV (0.6%), where the percentages are of those energies' mean size. r²SCAN+rVV10 makes the clean slab a stronger magnet than rev-vdW-DF2 does (0.81 μB an atom against 0.65), and can stand apart on it: counted from CH₄ and H₂, it puts a C atom 0.48 eV higher, against at most 0.13 on the pure metals without spin.", "method": "Plane-wave PAW DFT in our DFT code. rev-vdW-DF2 made the structures and vibrations, from starts that learned potentials proposed, and r²SCAN+rVV10, optB88-vdW and RPBE are single points on those structures. optB88-vdW is close kin to rev-vdW-DF2, so their agreement shows little, and RPBE has no dispersion, so it binds large fragments too weakly. A star marks what is adsorbed. Each fragment is alone in its cell on a clean face, where a film that grows is crowded and rough. Energies are electronic, with no zero-point energy unless they say so. The slab is Ni64, with its lowest 32 atoms held, in a cell of 0.85 nm² by 22.5 Å, with a dipole correction. Its k-mesh is 2×2 shifted for structures and 3×3 shifted for energies, which are extrapolated from a Gaussian smearing of 0.2 eV. Each energy had a search for lower electronic states. rev-vdW-DF2's also tested for a magnet, and the other methods have spin only where it found one. Wavenumbers are with the slab held still, so by the reduced mass the stretch of a bond to one of its atoms is too low, by up to about half where that atom is much the lighter. Reactants and products are each at their lowest found, and apart, from runs that aren't among those timed here. Free molecules and solids were relaxed in rev-vdW-DF2 too, in cells and meshes of their own, and each method has one cutoff for them and the slab. Atoms count as bonded within 1.22 times the sum of their covalent radii plus 0.1 Å, and hollows of different stacking aren't told apart.", "search": "The learned potential PET-MAD began 18 scans and 40 guesses with the bonds half made, and refined the lowest, which it also tried at 24 other places. Another learned potential climbed from 32 copies of the lowest tops. DFT tried 3 of the lowest paths, and a lower one may exist. Moves between sites and conformers are taken to be faster than the step. One calculator jumped between all these structures, which is the likely cause of any warning on its trajectory's energy.", "known_errors": ["Against 15 barriers of small molecules on Ru, Rh, Ir and NiAl, derived from measurements (three are those of functionals that match molecular beams, one of them RPBE), the mean absolute error was 0.41 eV (46% of the mean size) in rev-vdW-DF2, 0.50 (55%) in r²SCAN+rVV10, 0.35 (39%) in optB88-vdW and 0.16 (18%) in RPBE. On average rev-vdW-DF2 put the 7 from the gas 0.56 eV (77%) too low, the 5 splittings on the surface 0.29 eV (31%) too low and the 3 recombinations 0.28 eV (22%) too high. In rev-vdW-DF2, 29 differences between them of over 0.2 eV (0.87 on average) were 58% off, and 86% had the right sign. So rev-vdW-DF2 missed our pass mark (0.2 eV and 25%, with differences under 50% off and 85% right in sign). RPBE met it. Trends between faces are barely tested. No measured case had a halogen, a precursor or a large ligand, or was on Mo or a silicide.", "A random 162 steps were searched again on PET-MAD alone, about three times as hard and from another seed. In rev-vdW-DF2 its top was over 0.1 eV lower (about 14% of a typical barrier) in 24, and that much higher in 11. Only 10 of the lower ones were converged saddles that lead to the products, and those were at most 0.5 eV lower.", "As a test of the program alone, VASP made r²SCAN+rVV10 single points on the same structures for 1099 steps of smaller fragments without spin. Its barriers differed from our DFT code's by a mean 0.004 eV (0.6% of their mean size), and by at most 0.03."], "outcome": "The top is a saddle that was converged on DFT's forces, with a negative curvature along its mode. DFT relaxations from its two sides gave the structures before and after it. Those could stop at 0.05 eV/Å, so either may be a shelf and no true minimum.", "top_above_the_reactants_eV": {"rev-vdW-DF2": 0.51, "r²SCAN+rVV10": 0.41, "optB88-vdW": 0.56, "RPBE": 0.67, "range": "0.26 eV, 48% of their mean size (0.15 eV without RPBE)"}, "top_above_the_free_molecule_eV": {"rev-vdW-DF2": -0.61, "r²SCAN+rVV10": -0.87, "optB88-vdW": -0.49, "RPBE": 0.74, "range": "1.61 eV, 238% of their mean size (0.38 eV without RPBE)", "signs": "differ, but only by RPBE's"}, "reaction_energy_eV": {"rev-vdW-DF2": -0.17, "r²SCAN+rVV10": -0.15, "optB88-vdW": -0.12, "RPBE": -0.2, "range": "0.08 eV, 50% of their mean size (0.05 eV without RPBE)", "signs": "agree"}, "rates": {"about": "By transition-state theory, at kT/h over the highest in free energy of the top and the two sides, with no tunnelling, diffusion or count of equivalent paths. Where two fragments meet, a constant is per site, and is to be multiplied by both coverages. The adsorbate's atoms vibrate harmonically on a rigid slab, with imaginary modes and those under 50 cm⁻¹ raised to that, which understates the entropy of what is loosely bound.", "°C": [200, 300, 400], "forward": {"rev-vdW-DF2_zero_point_change_to_the_top_eV": -0.12, "rev-vdW-DF2_prefactor_over_the_top_at_300_°C_per_s": "3.9e+12", "log10_rate_constant_per_s": {"rev-vdW-DF2": [8.4, 9.2, 9.8], "r²SCAN+rVV10": [9.5, 10.1, 10.5], "optB88-vdW": [7.8, 8.7, 9.3], "RPBE": [6.7, 7.8, 8.6], "range": [2.8, 2.3, 1.9], "range_without_RPBE": [1.7, 1.4, 1.2]}}, "backward": {"rev-vdW-DF2_zero_point_change_to_the_top_eV": -0.02, "rev-vdW-DF2_prefactor_over_the_top_at_300_°C_per_s": "2.7e+12", "log10_rate_constant_per_s": {"rev-vdW-DF2": [5.4, 6.6, 7.6], "r²SCAN+rVV10": [6.6, 7.7, 8.4], "optB88-vdW": [5.3, 6.6, 7.5], "RPBE": [3.3, 4.9, 6.1], "range": [3.3, 2.8, 2.3], "range_without_RPBE": [1.3, 1.1, 0.9]}}, "from_the_gas": {"about": "Of an ideal gas that is trapped at every collision, and then either leaves or takes this step, on 15 sites a nm².", "collisions_per_site_and_s_at_10_Pa": [11000.0, 9600.0, 8900.0], "log10_chance_per_collision": {"rev-vdW-DF2": [0.0, 0.0, -0.1], "r²SCAN+rVV10": [0.0, 0.0, 0.0], "optB88-vdW": [0.0, -0.1, -0.4], "RPBE": [-11.6, -10.3, -9.4], "range": [11.6, 10.3, 9.4], "range_without_RPBE": [0.0, 0.1, 0.4]}}}, "in_rev-vdW-DF2": {"apart": {"CH3C(CH2)OH*": "C to 3 Ni; C to 1 Ni", "CH3C(CH)OH*": "C to 3 Ni; H to 1 Ni", "H*": "H to 3 Ni"}, "along_the_path": {"before": {"eV_against_the_top_on_the_structures_mesh": -0.51, "parting_C1–H3_Å": 1.13, "bonded": "C to 3 Ni; C to 1 Ni"}, "top": {"eV_against_the_top_on_the_structures_mesh": 0.0, "parting_C1–H3_Å": 1.71, "bonded": "C to 3 Ni; H to 1 Ni; C to 1 Ni; O to 1 Ni"}, "after": {"eV_against_the_top_on_the_structures_mesh": -0.59, "parting_C1–H3_Å": 2.87, "bonded": "C to 3 Ni; H to 3 Ni; C to 1 Ni; O to 1 Ni"}}, "at_the_top": {"bonds_to_the_slab_Å": {"C1–Ni(s)": [1.89, 2.02, 2.12], "H3–Ni(s)": [1.49], "C4–Ni(s)": [2.01], "O9–Ni(s)": [2.15]}, "own_bonds_Å": {"C1–C4": 1.43, "C4–C5": 1.5, "C4–O9": 1.43}, "bader_charge_e": -0.33, "bader_charges_e": {"C1": -0.32, "C4": 0.35, "C5": 0.03, "O9": -1.04}, "work_function_eV": {"clean": 5.33, "with_it": 4.24}, "d_band_centre_of_the_bonded_atoms_when_clean_eV": -1.46, "moment_of_the_cell_μB": {"clean": 41.45, "with_it": 40.27}, "largest_move_of_a_slab_atom_Å": 0.13, "wavenumbers_cm-1": "806i 98 127 156 219 234 261 326 344 451 486 523 593 758 792 966 994 1028 1132 1157 1352 1367 1424 1432 1847 2752 2916 2983 3029 3513", "structure_Å": "C1 0.00 0.00 1.44; H2 -0.83 0.54 1.96; H3 1.29 1.12 1.51; C4 0.36 -1.25 2.04; C5 -0.42 -1.89 3.15; H6 -0.06 -1.52 4.13; H7 -0.30 -2.99 3.13; H8 -1.49 -1.67 3.05; O9 1.76 -1.48 2.11; H10 1.91 -2.42 2.38; Ni(s) 1.08 0.75 0.08; Ni(s) -1.44 0.68 0.03; Ni(s) -0.20 -1.51 0.12; Ni(s) 2.33 -1.48 0.04"}}, "notes": ["No barrier was sought between the gas and its adsorbed state."], "run_times": ["a search for a fragment's poses with the learned potential PET-MAD (74 atoms): 510 s on 16 vCPUs (Intel Xeon).", "a search for a step's saddles with the learned potential PET-MAD (74 atoms): 494 s on 16 vCPUs (AMD EPYC).", "rev-vdW-DF2 search for a saddle and its ends in our DFT code, with the learned potential PET-MAD choosing the steps (74 atoms): 2,607 s on 16 vCPUs (Intel Xeon).", "rev-vdW-DF2 relaxation of a slab in our DFT code (64 atoms): 78 s on 16 vCPUs (AMD EPYC).", "rev-vdW-DF2 single point on a slab in our DFT code, with a search for lower electronic states, 3 runs (64 to 74 atoms): 145 to 197 s each on 16 vCPUs (AMD EPYC, Intel Xeon).", "r²SCAN+rVV10 single point on a slab in our DFT code, with a search for lower electronic states, 2 runs (64 to 74 atoms): 475 to 550 s each on 16 vCPUs (AMD EPYC, Intel Xeon).", "optB88-vdW single point on a slab in our DFT code, with a search for lower electronic states, 2 runs (64 to 74 atoms): 158 to 230 s each on 16 vCPUs (AMD EPYC, Intel Xeon).", "RPBE single point on a slab in our DFT code, with a search for lower electronic states, 2 runs (64 to 74 atoms): 135 to 316 s each on 16 vCPUs (AMD EPYC, Intel Xeon).", "searches for saddles and their ends with a learned potential, and not DFT (74 atoms): 6 s on one shared H100.", "rev-vdW-DF2 force constants of an adsorbate by finite differences in our DFT code, 2 runs (74 atoms): 492 to 628 s each on 16 vCPUs (AMD EPYC)."]}